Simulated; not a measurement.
{"formula": "Zr2BiS", "space_group": "R3m", "property": "plasma frequency and Fermi velocity", "method": {"name": "r²SCAN", "program": "The DFT code and BoltzTraP2 26.3.1", "known_error": "In our tests on 28 metals, its plasma frequencies missed the measured ones by 13% in the median and were mostly too high, most of all in the magnets Fe and FeSn, at 1.7 and 2.6 times the measured."}, "notes": ["BoltzTraP2 interpolated the bands from 290 irreducible k-points. The sums over the Fermi surface are at 300 K, without spin–orbit coupling. The plasma frequency is Drude's, unscreened. All electrons are taken to have one mean free path λ, which isn't calculated. Correlations that make electrons heavier are left out."], "values": {"plasma_frequency_eV": 4.21, "rms_fermi_velocity_1e5_m_per_s": 4.9, "resistivity_times_mean_free_path_1e-16_ohm_m2": 14.9, "lowest_plasma_frequency_eV": 3.96, "highest_plasma_frequency_eV": 4.33, "resistivity_times_mean_free_path_along_best_axis_1e-16_ohm_m2": 14.1, "resistivity_times_mean_free_path_along_worst_axis_1e-16_ohm_m2": 16.9}, "structure": {"cell": {"a": 3.824, "c": 20.52}, "sites": [["Zr", "3a", 0, 0, 0], ["Zr", "3a", 0, 0, 0.2055], ["Bi", "3a", 0, 0, 0.4351], ["S", "3a", 0, 0, 0.6037]], "relaxed_in": "r²SCAN", "starting_structure": "a calculated one from the Alexandria database"}, "ground_state": {"method": "r²SCAN", "program": "dft", "energy_above_hull_meV_per_atom": 112, "magnetic_order": "none"}, "notes_on_the_results": {"notes": ["The plasma frequency is 4.33 eV in the ab plane and 3.96 along c, with a root mean square of 4.21. On their own k-mesh, these sums have 0.61 states per eV and atom at the Fermi level.", "The resistivity times λ is 14.1 × 10⁻¹⁶ Ω m² in the ab plane and 16.9 along c, with a harmonic mean of 14.9."]}, "run_times": {"this_property": ["r²SCAN single point with band energies, 3 runs (4 atoms, 500 k-points): from 6 s (bands at 98 k-points) to 18 s (bands at 320 k-points) on 4 vCPUs, summing to 41 s.", "BoltzTraP2, band interpolation and Boltzmann transport, 2 runs (4 atoms, 3 bands): 4 s (98 irreducible k-points) and 5 s (290 irreducible k-points) on 4 vCPUs (AMD EPYC).", "Together these used 3.3 vCPU-minutes."]}}